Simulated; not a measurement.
{"fragment": "cyclo[CH2CH2CH2CH2CH2CH2]", "formula": "C6H12", "face": "Mo(111)", "about": "Part of a network of reactions for the thermal atomic layer deposition of Mo on itself. The slab was cut from the crystal at rev-vdW-DF2's lattice (a = 3.149 Å), and is 9.7 Å thick, with its lowest 50% of atoms held. In rev-vdW-DF2 its surface energy is 8% above that of the lowest face that was tried, (110). In rev-vdW-DF2's tests of this slab with Cl, CO and an adatom, a finer k-mesh than the energies' moved an energy of adsorption by up to 0.03 eV (1.5%), a wider cell (where the site was the same) by 0.010 eV (0.6%), and more held layers by 0.06 eV (3.7%), where the percentages are of those energies' mean size.", "method": "Plane-wave PAW DFT. rev-vdW-DF2 made the structures and vibrations, from starts that learned potentials proposed, and r²SCAN+rVV10, optB88-vdW and RPBE are single points on those structures. optB88-vdW is close kin to rev-vdW-DF2, so their agreement shows little, and RPBE has no dispersion, so it binds large fragments too weakly. A star marks what is adsorbed. Each fragment is alone in its cell on a clean face, where a film that grows is crowded and rough. Energies are electronic, with no zero-point energy unless they say so. The slab is Mo84, with its lowest 42 atoms held, in a cell of 1.20 nm² by 27.5 Å, with a dipole correction. Its k-mesh is 2×2 shifted for structures and 3×3 shifted for energies, which are extrapolated from a Gaussian smearing of 0.2 eV. Each energy had a search for lower electronic states. rev-vdW-DF2's also tested for a magnet, and the other methods have spin only where it found one. Free molecules and solids were relaxed in rev-vdW-DF2 too, in cells and meshes of their own, and each method has one cutoff for them and the slab. Atoms count as bonded within 1.22 times the sum of their covalent radii plus 0.1 Å, and hollows of different stacking aren't told apart. Wavenumbers are with the slab held still, so by the reduced mass the stretch of a bond to one of its atoms is too low, by up to about half where that atom is much the lighter.", "search": "The learned potential PET-MAD relaxed 112 starts, which were made by docking it at random sites. It then tried 96 changes to the lowest. Another learned potential relaxed 144 more starts. DFT relaxed 5 of the proposed structures.", "known_errors": ["Against 9 binding energies of H, O and small molecules on Ru, Rh and Ir, derived from measurements, the mean absolute error was 0.33 eV (29% of the mean size) in rev-vdW-DF2, 0.49 (43%) in r²SCAN+rVV10, 0.33 (29%) in optB88-vdW and 0.29 (25%) in RPBE. In rev-vdW-DF2, all of them were too strong. RPBE's error is mostly that of NH₃ and two alkanes, which it binds too weakly or not at all. In rev-vdW-DF2, 7 differences between them of over 0.2 eV (0.61 on average) were 25% off, and 100% had the right sign. So rev-vdW-DF2 missed our pass mark (0.2 eV and 25%, with differences under 50% off and 85% right in sign). Trends between faces are barely tested. No measured case had a halogen, a precursor or a large ligand, or was on Mo or a compound.", "A random 75 early fragments were searched again, about three times as hard and from another seed. In rev-vdW-DF2 that found a state over 0.1 eV lower (3% of a mean formation energy) in 6 of them, by at most 0.8 eV. The larger ones among them had had about 50 to 65 starts on PET-MAD, where later ones have 112."], "adsorption_energy_eV": {"reaction": "cyclo[CH2CH2CH2CH2CH2CH2](g) → cyclo[CH2CH2CH2CH2CH2CH2]*", "rev-vdW-DF2": -0.6, "r²SCAN+rVV10": -0.75, "optB88-vdW": -0.68, "RPBE": 0.3, "range": "1.05 eV, 180% of their mean size (0.15 eV without RPBE)", "signs": "differ, but only by RPBE's"}, "formation_energy_eV": {"reaction": "6 CH4(g) → cyclo[CH2CH2CH2CH2CH2CH2]* + 6 H2(g)", "rev-vdW-DF2": 3.21, "r²SCAN+rVV10": 3.59, "optB88-vdW": 3.14, "RPBE": 5.02, "range": "1.88 eV, 50% of their mean size (0.45 eV without RPBE)", "signs": "agree"}, "desorption": {"about": "Whole, by detailed balance with an ideal gas, assuming that every collision sticks with no barrier, on 15 sites a nm². It may react sooner. The adsorbate's atoms vibrate harmonically on a rigid slab, with imaginary modes and those under 50 cm⁻¹ raised to that, which understates the entropy of what is loosely bound.", "°C": [200, 300, 400], "rev-vdW-DF2_zero_point_change_on_adsorbing_eV": -0.04, "free_energy_of_adsorption_at_10_Pa_eV": {"rev-vdW-DF2": [0.48, 0.71, 0.93], "r²SCAN+rVV10": [0.33, 0.55, 0.77], "optB88-vdW": [0.4, 0.62, 0.84]}, "log10_rate_constant_per_s": {"rev-vdW-DF2": [9.1, 10.1, 10.8], "r²SCAN+rVV10": [7.5, 8.8, 9.6], "optB88-vdW": [8.2, 9.4, 10.2], "range": [1.6, 1.3, 1.2]}, "unbound_at_this_structure_or_too_weakly_bound_for_a_rate_in": ["RPBE"]}, "in_rev-vdW-DF2": {"bonded": "no bond to the slab", "bonds_to_the_slab_Å": "none, and the nearest contact is 2.19 Å", "own_bonds_Å": {"C1–C4": 1.53, "C4–C7": 1.53, "C7–C10": 1.53, "C10–C13": 1.53, "C1–C16": 1.53, "C13–C16": 1.53}, "bader_charge_e": -0.1, "bader_charges_e": {"C1": 0.04, "C4": 0.05, "C7": 0.04, "C10": 0.04, "C13": 0.0, "C16": 0.04}, "work_function_eV": {"clean": 4.27, "with_it": 3.73}, "largest_move_of_a_slab_atom_Å": 0.03, "wavenumbers_cm-1": "35 40 50 60 71 77 235 246 379 423 439 535 765 789 796 851 852 879 910 1004 1014 1015 1018 1071 1089 1151 1188 1220 1245 1248 1270 1297 1304 1309 1334 1338 1389 1396 1419 1423 1437 1459 2616 2724 2731 2903 2909 2911 2918 2950 2952 2962 2968 2970", "structure_Å": "C1 0.00 0.00 3.31; H2 0.12 -0.26 2.23; H3 1.00 -0.07 3.76; C4 -0.95 -1.02 3.93; H5 -1.01 -0.85 5.02; H6 -0.56 -2.04 3.79; C7 -2.36 -0.92 3.33; H8 -3.04 -1.64 3.80; H9 -2.28 -1.20 2.25; C10 -2.92 0.51 3.41; H11 -3.90 0.56 2.91; H12 -3.08 0.78 4.47; C13 -1.94 1.50 2.77; H14 -1.83 1.16 1.70; H15 -2.34 2.53 2.80; C16 -0.55 1.43 3.39; H17 -0.60 1.75 4.44; H18 0.13 2.12 2.87"}, "run_times": ["a search for a fragment's poses with the learned potential PET-MAD (102 atoms): 473 s on 16 vCPUs (AMD EPYC).", "relaxations with a learned potential, and not DFT (102 atoms): 11 s on one shared H100.", "rev-vdW-DF2 relaxation of a slab, 6 runs (84 to 102 atoms): 71 to 1,701 s each on 16 vCPUs (AMD EPYC, Intel Xeon).", "rev-vdW-DF2 single point on a slab, with a search for lower electronic states, 3 runs (84 to 102 atoms): 73 to 595 s each on 16 vCPUs (AMD EPYC, Intel Xeon).", "r²SCAN+rVV10 single point on a slab, with a search for lower electronic states, 2 runs (84 to 102 atoms): 220 to 522 s each on 16 vCPUs (AMD EPYC, Intel Xeon).", "optB88-vdW single point on a slab, with a search for lower electronic states, 2 runs (84 to 102 atoms): 70 to 111 s each on 16 vCPUs (AMD EPYC).", "RPBE single point on a slab, with a search for lower electronic states, 2 runs (84 to 102 atoms): 80 to 93 s each on 16 vCPUs (AMD EPYC).", "rev-vdW-DF2 force constants of an adsorbate by finite differences in the DFT code, 3 runs (102 atoms): 1,291 to 2,190 s each on 16 vCPUs (Intel Xeon)."]}